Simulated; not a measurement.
{"formula": "NaLuS2", "space_group": "R-3m", "property": "point defect", "of": {"defect": "interstitial Lu"}, "method": {"name": "HSE06 supercell at one k-point, with the atoms held where r²SCAN left them after a search in PBEsol, and corrected for its size", "program": "VASP 6.6.1, with our DFT code for the band gap and the permittivities, and pydefect 0.10.1 for the correction"}, "notes": ["Charges from +3 to +1 were calculated, in a supercell of 48 atoms whose images lie 10.4 Å apart. There, at one mean-value k-point, away from Γ, VASP relaxed nine defect structures with PBEsol, and then, with r²SCAN, the best at each charge that the defect held. A relaxation stops, often at its first step in the second functional, once it is predicted to gain under 4 meV more in the first or 8 meV in the second, and that gain is counted. One that runs out of steps may have up to 50 meV left. The size correction (after Kumagai and Oba) uses a static permittivity of 8.2 to 14.1 by axis.", "Each charge's spin was chosen at a k-point that splits degenerate levels, and in PBEsol unless another came close there, so a higher one may be the true one. Only its likeliest places were calculated, so a lower one may have been missed. Only the nearest neighbours are listed, so longer bonds may be left out.", "The remaining notes are on the crystal's structure and ground state.", "The gap in r²SCAN is typically 20 to 30% too narrow, by our tests."], "caution": "Some of these results are doubtful; see the notes after them.", "structure": {"cell": {"a": 3.886, "c": 19.825}, "sites": [["Na", "3a", 0, 0, 0], ["Lu", "3b", 0, 0, 0.5], ["S", "6c", 0, 0, 0.2414]], "relaxed_in": "r²SCAN", "starting_structure": "a measured one from the Crystallography Open Database"}, "values": {"host_band_gap_eV": 3.28, "stable_charges": [3, 2, 1, 0], "further_charges_may_be_stable": true, "transition_levels": [{"charges": "+3/+2", "above_valence_band_eV": 2.2, "below_conduction_band_eV": 1.08}, {"charges": "+2/+1", "above_valence_band_eV": 2.78, "below_conduction_band_eV": 0.5}, {"charges": "+1/0", "above_valence_band_eV": null, "below_conduction_band_eV": null}]}, "ground_state": {"method": "r²SCAN", "program": "our DFT code", "energy_above_hull_meV_per_atom": 0, "magnetic_order": "none"}, "notes_on_the_results": {"notes": ["VASP then ran HSE06 on three of the defect's structures and on the perfect cell, with the atoms held. Those are the states that were stable in r²SCAN or might become so, and the hybrid hasn't tested any other charge. The valence-band top is the perfect cell's highest level, moved by r²SCAN's step from its k-point to the true top, and the gap of 3.3 eV is HSE06's by our DFT code.", "As the Fermi level rises through the gap, the defect's charge goes from +3 to +2, then +1, then 0. (+3/+2) lies 2.20 eV above the valence-band top and 1.08 eV below the conduction-band bottom. (+2/+1) lies 2.78 eV above the valence-band top and 0.50 eV below the conduction-band bottom. (+1/0) isn't settled: at a charge of 0, its electron might trap itself in so polar a crystal, and no distortion that would trap it was calculated. It isn't known whether the defect can turn negative.", "Counting from the valence-band top, the study from r²SCAN's energies, in the same gap, has (+3/+2) at 2.14 eV; (+2/+1) at 3.10 eV; (+1/0) not settled.", "At a charge of +3, it has 4 S at 2.50 Å and 3 Na at 3.01 to 3.04 Å, and 3 Na atoms have moved 0.7 Å away from it. At a charge of +2, with one unpaired electron and 71% of the atoms' spin on two Lu, it has 4 S at 2.52 Å, 3 Na at 3.03 Å and 1 Lu at 3.06 Å, and 3 Na atoms have moved 0.7 Å away from it. At a charge of +1, it has 4 S at 2.50 to 2.54 Å and 3 Na at 3.02 Å, and 3 Na atoms have moved 0.7 Å away from it.", "At a charge of +1 a carrier has a wide orbital, which in so small a cell gains up to 0.13 eV too much by exchange with itself, so it may be bound that much less.", "HSE06 often makes so wide a gap too narrow, by a few tenths of an eV or, in the widest, by over 2 eV, so levels may lie further from one edge or both than is given, and one just inside the true gap may be missed."], "on_the_method": {"known_error": "This sort of defect wasn't checked systematically, but donors' levels deeper than 0.1 eV were 0.3 eV from measured ones on average, and anion vacancies' 0.5 eV."}}, "run_times": {"this_property": ["Our DFT code, r²SCAN single point (4 atoms, 108 k-points): 4 s on 4 vCPUs (Intel Xeon).", "Our DFT code, HSE06 single point (4 atoms, 108 k-points): 8 s on 16 vCPUs (AMD EPYC).", "Our DFT code, r²SCAN single point with band energies (4 atoms, 256 k-points, bands at 4 k-points): 8 s on 4 vCPUs (Intel Xeon).", "Our DFT code, r²SCAN DFPT Γ-point phonons, permittivity and Born charges with their ground state (4 atoms, 108 k-points, further k-points of its own for the field's response): 42 s on 4 vCPUs (Intel Xeon).", "pydefect, finite-size charge corrections, 15 runs: 2 to 4 s each on 4 vCPUs, summing to 35 s.", "Its runs, timed or not, include those on the perfect crystal, and the semilocal search for the defect's structures."]}}